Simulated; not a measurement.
{"formula": "Sr3Rh2Ga2", "space_group": "Pbcm", "property": "electric field gradients and quadrupole couplings", "method": {"name": "r²SCAN", "program": "dft", "known_error": "In our tests on 74 crystals, 83 quadrupole couplings of various elements lay typically 10% from the measured ones, and within 25% four times in five, though small ones can be far off."}, "notes": ["The gradients are for atoms at rest. Vzz is the tensor's principal value of largest size. A coupling is the size of eQVzz/h, for the isotope's tabulated quadrupole moment Q (Stone, IAEA, INDC(NDS)-0833, 2021). A site's number counts its element's sites in the structure's order."], "caution": "Some of these results are doubtful; see the notes after them.", "values": {"sites": {"Sr1": {"Vzz_1e21_V_per_m2": 6.42, "asymmetry": 0.72, "isotope": "87Sr", "quadrupole_coupling_size_MHz": 47.4, "highest_NQR_line_MHz": 7.55}, "Sr2": {"Vzz_1e21_V_per_m2": 9.0, "asymmetry": 0.84, "isotope": "87Sr", "quadrupole_coupling_size_MHz": 66.4, "highest_NQR_line_MHz": 10.4}, "Rh": {"Vzz_1e21_V_per_m2": -8.48, "asymmetry": 0.63}, "Ga1": {"Vzz_1e21_V_per_m2": -7.11, "asymmetry": 0.66, "Vzz_axis": "at 22° to its shortest bond (to Rh)", "isotope": "69Ga", "quadrupole_coupling_size_MHz": 29.4, "highest_NQR_line_MHz": 15.7}, "Ga2": {"Vzz_1e21_V_per_m2": -10.1, "asymmetry": 0.86, "Vzz_axis": "along c", "isotope": "69Ga", "quadrupole_coupling_size_MHz": 41.8, "highest_NQR_line_MHz": 23.3}}}, "structure": {"cell": {"a": 6.106, "b": 8.115, "c": 14.073}, "sites": [["Sr", "4d", 0.1349, 0.239, 0.25], ["Sr", "8e", 0.3581, 0.6032, 0.5971], ["Rh", "8e", 0.1353, 0.5262, 0.091], ["Ga", "4c", 0.0877, 0.25, 0], ["Ga", "4d", 0.3222, 0.5874, 0.25]], "relaxed_in": "r²SCAN", "starting_structure": "a calculated one from the Alexandria database"}, "ground_state": {"method": "r²SCAN", "program": "dft", "energy_above_hull_meV_per_atom": 52, "magnetic_order": "none"}, "notes_on_the_results": {"notes": ["By Löwdin's projections, Ga1's p orbital along the axis of Vzz holds 0.76 electrons, and the two across it 0.69 each on average; Ga2's p orbital along the axis of Vzz holds 0.87 electrons, and the two across it 0.74 each on average. These counts move charge from anions to cations, so they compare only between sites with like neighbours, and to about 0.03 electron. In our tests an imbalance of under 0.2 electron followed the gradient poorly.", "At Sr1, Sr2 and Rh, a coarser mesh of k-points may change the gradient by up to a quarter, or by 0.04 × 10²¹ V/m² where it is small.", "Where the asymmetry is near 1, Vzz's sign and axis say little."]}, "run_times": {"this_property": ["r²SCAN single point with electric field gradients, 2 runs (28 atoms): 34 s (105 k-points) and 72 s (150 k-points) on 16 vCPUs (Intel Xeon).", "r²SCAN single point (28 atoms, 126 k-points): 55 s on 16 vCPUs (Intel Xeon).", "Together these used 43 vCPU-minutes."]}}